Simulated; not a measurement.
{"step": "CHCOH* → CHCO* + H*", "face": "Rh(100)", "about": "Part of a network of reactions for the thermal atomic layer deposition of Rh on itself. The slab was cut from the crystal at rev-vdW-DF2's lattice (a = 3.811 Å), and is 7.6 Å thick, with its lowest 60% of atoms held. In rev-vdW-DF2 its surface energy is 14% above that of the lowest face that was tried, (111). In rev-vdW-DF2's tests of this slab with Cl, CO and an adatom, a finer k-mesh than the energies' moved an energy of adsorption by up to 0.01 eV (0.6%), a wider cell (where the site was the same) by 0.007 eV (0.4%), and more held layers by 0.02 eV (1.1%), where the percentages are of those energies' mean size.", "method": "Plane-wave PAW DFT in our DFT code. rev-vdW-DF2 made the structures and vibrations, from starts that learned potentials proposed, and r²SCAN+rVV10, optB88-vdW and RPBE are single points on those structures. optB88-vdW is close kin to rev-vdW-DF2, so their agreement shows little, and RPBE has no dispersion, so it binds large fragments too weakly. A star marks what is adsorbed. Each fragment is alone in its cell on a clean face, where a film that grows is crowded and rough. Energies are electronic, with no zero-point energy unless they say so. The slab is Rh80, with its lowest 48 atoms held, in a cell of 1.16 nm² by 22.5 Å, with a dipole correction. Its k-mesh is 2×2 shifted for structures and 3×3 for energies, which are extrapolated from a Gaussian smearing of 0.2 eV. Each energy had a search for lower electronic states. rev-vdW-DF2's also tested for a magnet, and the other methods have spin only where it found one. Wavenumbers are with the slab held still, so by the reduced mass the stretch of a bond to one of its atoms is too low, by up to about half where that atom is much the lighter. Reactants and products are each at their lowest found, and apart, from runs that aren't among those timed here. Free molecules and solids were relaxed in rev-vdW-DF2 too, in cells and meshes of their own, and each method has one cutoff for them and the slab. Atoms count as bonded within 1.22 times the sum of their covalent radii plus 0.1 Å, and hollows of different stacking aren't told apart.", "search": "The learned potential PET-MAD began 18 scans and 40 guesses with the bonds half made, and refined the lowest, which it also tried at 24 other places. Another learned potential climbed from 32 copies of the lowest tops. DFT tried 4 of the lowest paths, and a lower one may exist. Moves between sites and conformers are taken to be faster than the step. One calculator jumped between all these structures, which is the likely cause of any warning on its trajectory's energy.", "known_errors": ["Against 15 barriers of small molecules on Ru, Rh, Ir and NiAl, derived from measurements (three are those of functionals that match molecular beams, one of them RPBE), the mean absolute error was 0.41 eV (46% of the mean size) in rev-vdW-DF2, 0.50 (55%) in r²SCAN+rVV10, 0.35 (39%) in optB88-vdW and 0.16 (18%) in RPBE. On average rev-vdW-DF2 put the 7 from the gas 0.56 eV (77%) too low, the 5 splittings on the surface 0.29 eV (31%) too low and the 3 recombinations 0.28 eV (22%) too high. In rev-vdW-DF2, 29 differences between them of over 0.2 eV (0.87 on average) were 58% off, and 86% had the right sign. So rev-vdW-DF2 missed our pass mark (0.2 eV and 25%, with differences under 50% off and 85% right in sign). RPBE met it. Trends between faces are barely tested. No measured case had a halogen, a precursor or a large ligand, or was on Mo or a silicide.", "A random 162 steps were searched again on PET-MAD alone, about three times as hard and from another seed. In rev-vdW-DF2 its top was over 0.1 eV lower (about 14% of a typical barrier) in 24, and that much higher in 11. Only 10 of the lower ones were converged saddles that lead to the products, and those were at most 0.5 eV lower.", "As a test of the program alone, VASP made r²SCAN+rVV10 single points on the same structures for 1099 steps of smaller fragments without spin. Its barriers differed from our DFT code's by a mean 0.004 eV (0.6% of their mean size), and by at most 0.03."], "outcome": "The top is a saddle that was converged on DFT's forces, with a negative curvature along its mode. DFT relaxations from its two sides gave the structures before and after it. Those could stop at 0.05 eV/Å, so either may be a shelf and no true minimum.", "top_above_the_reactants_eV": {"rev-vdW-DF2": 1.06, "r²SCAN+rVV10": 1.12, "optB88-vdW": 1.09, "RPBE": 1.14, "range": "0.08 eV, 7% of their mean size (0.06 eV without RPBE)"}, "top_above_the_free_molecule_eV": {"rev-vdW-DF2": -2.94, "r²SCAN+rVV10": -3.24, "optB88-vdW": -2.79, "RPBE": -1.95, "range": "1.29 eV, 47% of their mean size (0.45 eV without RPBE)", "signs": "agree"}, "reaction_energy_eV": {"rev-vdW-DF2": 0.13, "r²SCAN+rVV10": 0.11, "optB88-vdW": 0.12, "RPBE": 0.12, "range": "0.02 eV, 17% of their mean size (0.02 eV without RPBE)", "signs": "agree"}, "rates": {"about": "By transition-state theory, at kT/h over the highest in free energy of the top and the two sides, with no tunnelling, diffusion or count of equivalent paths. Where two fragments meet, a constant is per site, and is to be multiplied by both coverages. The adsorbate's atoms vibrate harmonically on a rigid slab, with imaginary modes and those under 50 cm⁻¹ raised to that, which understates the entropy of what is loosely bound.", "°C": [200, 300, 400], "forward": {"rev-vdW-DF2_zero_point_change_to_the_top_eV": -0.23, "rev-vdW-DF2_prefactor_over_the_top_at_300_°C_per_s": "1.2e+13", "log10_rate_constant_per_s": {"rev-vdW-DF2": [4.2, 5.8, 7.0], "r²SCAN+rVV10": [3.5, 5.3, 6.5], "optB88-vdW": [3.8, 5.5, 6.7], "RPBE": [3.3, 5.1, 6.4], "range": [0.9, 0.7, 0.6], "range_without_RPBE": [0.7, 0.5, 0.5]}}, "backward": {"rev-vdW-DF2_zero_point_change_to_the_top_eV": -0.06, "rev-vdW-DF2_prefactor_over_the_top_at_300_°C_per_s": "2.9e+12", "log10_rate_constant_per_s": {"rev-vdW-DF2": [3.2, 4.9, 6.0], "r²SCAN+rVV10": [2.3, 4.1, 5.3], "optB88-vdW": [2.7, 4.4, 5.6], "RPBE": [2.1, 4.0, 5.3], "range": [1.1, 0.9, 0.7], "range_without_RPBE": [0.9, 0.8, 0.7]}}, "from_the_gas": {"about": "Of an ideal gas that is trapped at every collision, and then either leaves or takes this step, on 15 sites a nm².", "collisions_per_site_and_s_at_10_Pa": [12000.0, 11000.0, 10000.0], "log10_chance_per_collision": {"rev-vdW-DF2": [0.0, 0.0, 0.0], "r²SCAN+rVV10": [0.0, 0.0, 0.0], "optB88-vdW": [0.0, 0.0, 0.0], "RPBE": [0.0, 0.0, 0.0], "range": [0.0, 0.0, 0.0], "range_without_RPBE": [0.0, 0.0, 0.0]}}}, "in_rev-vdW-DF2": {"apart": {"CHCOH*": "C to 2 Rh (×2)", "CHCO*": "C to 2 Rh (×2)", "H*": "H to 2 Rh"}, "along_the_path": {"before": {"eV_against_the_top_on_the_structures_mesh": -1.05, "parting_O4–H5_Å": 0.98, "bonded": "C to 2 Rh (×2)"}, "top": {"eV_against_the_top_on_the_structures_mesh": 0.0, "parting_O4–H5_Å": 1.41, "bonded": "C to 2 Rh (×2); H to 1 Rh"}, "after": {"eV_against_the_top_on_the_structures_mesh": -0.86, "parting_O4–H5_Å": 2.93, "bonded": "C to 2 Rh (×2); H to 2 Rh"}}, "at_the_top": {"bonds_to_the_slab_Å": {"C1–Rh(s)": [2.08, 2.1], "C3–Rh(s)": [2.05, 2.06], "H5–Rh(s)": [1.9]}, "own_bonds_Å": {"C1–H2": 1.1, "C1–C3": 1.44, "C3–O4": 1.29}, "bader_charge_e": -0.38, "bader_charges_e": {"C1": -0.22, "H2": 0.08, "C3": 0.52, "O4": -0.97, "H5": 0.21}, "work_function_eV": {"clean": 5.37, "with_it": 5.45}, "d_band_centre_of_the_bonded_atoms_when_clean_eV": -1.69, "largest_move_of_a_slab_atom_Å": 0.11, "wavenumbers_cm-1": "1465i 124 180 259 310 322 425 550 613 705 905 999 1037 1349 2954", "structure_Å": "C1 0.00 0.00 1.51; H2 0.00 0.49 2.50; C3 -0.05 -1.44 1.45; O4 -0.28 -2.37 2.32; H5 -0.64 -3.44 1.47; Rh(s) -1.34 0.79 0.10; Rh(s) 1.30 0.79 0.10; Rh(s) -1.42 -1.88 -0.02; Rh(s) 1.34 -1.90 0.01; Rh(s) -1.32 -4.54 0.08"}}, "notes": ["No barrier was sought between the gas and its adsorbed state."], "run_times": ["a search for a fragment's poses with the learned potential PET-MAD (85 atoms): 684 s on 16 vCPUs (Intel Xeon).", "a search for a step's saddles with the learned potential PET-MAD (85 atoms): 1,085 s on 16 vCPUs (Intel Xeon).", "rev-vdW-DF2 search for a saddle and its ends in our DFT code, with the learned potential PET-MAD choosing the steps, 2 runs (85 atoms): 956 to 1,139 s each on 16 vCPUs (AMD EPYC).", "rev-vdW-DF2 relaxation of a slab in our DFT code (80 atoms): 67 s on 16 vCPUs (Intel Xeon).", "rev-vdW-DF2 single point on a slab in our DFT code, with a search for lower electronic states, 3 runs (80 to 85 atoms): 26 to 928 s each on 16 vCPUs (AMD EPYC, Intel Xeon).", "r²SCAN+rVV10 single point on a slab in our DFT code, with a search for lower electronic states, 2 runs (80 to 85 atoms): 309 to 1,039 s each on 16 vCPUs (Intel Xeon).", "optB88-vdW single point on a slab in our DFT code, with a search for lower electronic states, 2 runs (80 to 85 atoms): 98 to 124 s each on 16 vCPUs (Intel Xeon).", "RPBE single point on a slab in our DFT code, with a search for lower electronic states, 2 runs (80 to 85 atoms): 41 to 66 s each on 16 vCPUs (AMD EPYC, Intel Xeon).", "searches for saddles and their ends with a learned potential, and not DFT (85 atoms): 17 s on one shared H100.", "rev-vdW-DF2 force constants of an adsorbate by finite differences in our DFT code (85 atoms): 812 s on 16 vCPUs (Intel Xeon)."]}